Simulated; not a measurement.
{"formula": "YAg2F5", "space_group": "Pnma", "property": "phonon spectrum", "method": {"name": "harmonic phonons by finite displacements in r²SCAN", "program": "The DFT code for the forces and phonopy 4.13 for the interpolation, with our own scripts for the force constants and sums", "known_error": "In our tests of r²SCAN on insulators without moments, the highest optical frequency at Γ, without any longitudinal shift, was typically 1.3% from the measured one (91 crystals) and the entropy at 298 K 1.2% (62), with nine in ten within about 6 and 4%, but one soft polar mode was 30% too low."}, "notes": ["The force constants are from frozen waves at 8 distinct wavevectors, on a superlattice that is at least 12 Å across.", "The LO–TO splitting is from Born charges and ε∞ found by perturbation theory with r²SCAN.", "The optical frequencies at Γ are without the shift of the longitudinal modes.", "The sums over the modes are given whether or not the crystal survives to each temperature, and leave out anharmonicity and thermal expansion.", "An instability between the calculated wavevectors could be missed, as could a weak one to a uniform strain.", "The Debye temperature is that of a Debye spectrum with the same mean frequency, and can lie far from the usual one, which rests on the sound waves.", "The dispersion's lines are in the reciprocal axes of the conventional cell, and run from Γ up to the wave that doubles the primitive cell. A point with * is interpolated, which is least sure for the lowest branches, and can make a real mode imaginary. At ζ = 0 the longitudinal modes have their shift for that direction. Only the lowest and the highest modes are listed, and … stands for the rest.", "Wavevectors q are in the reciprocal axes of the conventional cell.", "The remaining notes are on the crystal's structure and ground state.", "r²SCAN puts Cu's and Ag's filled d levels too high, so such a compound's gap is typically 1 to 2 eV too narrow, and can close."], "values": {"has_imaginary_modes": false, "highest_frequency_cm-1": 461, "optical_frequencies_at_gamma_cm-1": [43, 44, 47, 49, 51, 51, 53, 59, 61, 62, 63, 68, 75, 79, 80, 81, 84, 89, 89, 90, 92, 93, 98, 99, 100, 100, 106, 107, 110, 112, 120, 122, 122, 126, 127, 130, 135, 138, 141, 141, 153, 153, 155, 158, 163, 163, 186, 188, 194, 195, 195, 212, 212, 217, 217, 224, 224, 225, 248, 253, 255, 260, 266, 272, 279, 282, 286, 286, 294, 305, 314, 321, 322, 339, 340, 342, 344, 345, 346, 352, 353, 356, 361, 363, 364, 369, 374, 387, 415, 417, 419, 438, 444], "highest_longitudinal_frequency_at_gamma_cm-1": 461, "frequencies_at_zone_boundary_cm-1": {"q = (1/2, 0, 0)": [24, 24, 28, 28, 45, 45, 52, 52, 60, 60, 65, 65, 66, 66, 70, 70, 75, 75, 79, 79, 81, 81, 90, 90, 90, 90, 104, 104, 111, 111, 112, 112, 118, 118, 119, 119, 127, 127, 130, 130, 139, 139, 155, 155, 161, 161, 162, 162, 167, 167, 179, 179, 202, 202, 206, 206, 220, 220, 235, 235, 243, 243, 255, 255, 264, 264, 274, 274, 288, 288, 291, 291, 305, 305, 339, 339, 341, 341, 345, 345, 345, 345, 354, 354, 360, 360, 364, 364, 380, 380, 416, 416, 423, 423, 442, 442], "q = (0, 0, 1/2)": [32, 32, 41, 41, 47, 47, 58, 58, 60, 60, 65, 65, 71, 71, 71, 71, 77, 77, 78, 78, 81, 81, 88, 88, 90, 90, 96, 96, 111, 111, 113, 113, 115, 115, 118, 118, 126, 126, 133, 133, 135, 135, 150, 150, 155, 155, 164, 164, 174, 174, 194, 194, 195, 195, 203, 203, 215, 215, 218, 218, 247, 247, 249, 249, 256, 256, 269, 269, 290, 290, 301, 301, 302, 302, 328, 328, 337, 337, 341, 341, 346, 346, 351, 351, 372, 372, 375, 375, 381, 381, 419, 419, 419, 419, 448, 448], "q = (1/2, 1/2, 0)": [36, 36, 36, 36, 47, 47, 47, 47, 65, 65, 65, 65, 73, 73, 73, 73, 77, 77, 77, 77, 84, 84, 84, 84, 96, 96, 96, 96, 111, 111, 111, 111, 126, 126, 126, 126, 133, 133, 133, 133, 151, 151, 151, 151, 160, 160, 160, 160, 183, 183, 183, 183, 197, 197, 197, 197, 219, 219, 219, 219, 256, 256, 256, 256, 262, 262, 262, 262, 297, 297, 297, 297, 311, 311, 311, 311, 342, 342, 342, 342, 354, 354, 354, 354, 361, 361, 361, 361, 396, 396, 396, 396, 440, 440, 440, 440], "q = (0, 1/2, 0)": [39, 39, 40, 40, 45, 45, 48, 48, 54, 54, 65, 65, 69, 69, 72, 72, 76, 76, 80, 80, 90, 90, 91, 91, 95, 95, 100, 100, 101, 101, 113, 113, 121, 121, 126, 126, 133, 133, 136, 136, 145, 145, 151, 151, 157, 157, 161, 161, 182, 182, 186, 186, 199, 199, 207, 207, 219, 219, 220, 220, 254, 254, 257, 257, 262, 262, 267, 267, 285, 285, 293, 293, 306, 306, 322, 322, 335, 335, 337, 337, 356, 356, 360, 360, 362, 362, 372, 372, 384, 384, 402, 402, 438, 438, 444, 444], "q = (1/2, 1/2, 1/2)": [42, 42, 42, 42, 55, 55, 55, 55, 60, 60, 60, 60, 65, 65, 65, 65, 73, 73, 73, 73, 90, 90, 90, 90, 101, 101, 101, 101, 109, 109, 109, 109, 122, 122, 122, 122, 131, 131, 131, 131, 158, 158, 158, 158, 172, 172, 172, 172, 178, 178, 178, 178, 194, 194, 194, 194, 209, 209, 209, 209, 246, 246, 246, 246, 262, 262, 262, 262, 288, 288, 288, 288, 317, 317, 317, 317, 332, 332, 332, 332, 354, 354, 354, 354, 372, 372, 372, 372, 402, 402, 402, 402, 438, 438, 438, 438], "q = (1/2, 0, 1/2)": [43, 43, 43, 43, 46, 46, 58, 58, 58, 58, 62, 62, 66, 66, 71, 71, 77, 77, 79, 79, 88, 88, 89, 89, 91, 91, 98, 98, 105, 105, 112, 112, 112, 112, 122, 122, 126, 126, 134, 134, 136, 136, 144, 144, 154, 154, 164, 164, 174, 174, 194, 194, 195, 195, 202, 202, 206, 206, 222, 222, 246, 246, 254, 254, 255, 255, 277, 277, 281, 281, 302, 302, 308, 308, 327, 327, 341, 341, 346, 346, 347, 347, 348, 348, 360, 360, 372, 372, 381, 381, 419, 419, 423, 423, 450, 450], "q = (0, 1/2, 1/2)": [43, 43, 48, 48, 49, 49, 53, 53, 54, 54, 62, 62, 66, 66, 68, 68, 76, 76, 78, 78, 80, 80, 83, 83, 98, 98, 103, 103, 114, 114, 114, 114, 121, 121, 122, 122, 130, 130, 136, 136, 149, 149, 152, 152, 172, 172, 177, 177, 179, 179, 180, 180, 194, 194, 196, 196, 208, 208, 218, 218, 240, 240, 248, 248, 257, 257, 261, 261, 286, 286, 292, 292, 314, 314, 319, 319, 337, 337, 339, 339, 352, 352, 353, 353, 366, 366, 378, 378, 388, 388, 410, 410, 438, 438, 440, 440]}, "dispersion_cm-1": {"(ζ, 0, 0)": {"ζ = 0": [0, 0, 0, 43, 44, 47, 49, 51, 51, 53, 59, 61, 62, 63, 68, 75, 79, "…", 417, 419, 424, 442, 444], "ζ = 1/4*": [11, 14, 27, 38, 39, 45, 46, 56, 57, 58, 59, 61, 63, 64, 71, "…", 416, 420, 424, 442, 444], "ζ = 1/2": [24, 24, 28, 28, 45, 45, 52, 52, 60, 60, 65, 65, 66, 66, 70, 70, 75, 75, 79, 79, 81, 81, 90, 90, 90, 90, 104, 104, 111, 111, "…", 364, 364, 380, 380, 416, 416, 423, 423, 443, 443]}, "(0, ζ, 0)": {"ζ = 0": [0, 0, 0, 43, 44, 47, 49, 51, 51, 53, 60, 61, 62, 63, 68, 75, 79, "…", 417, 419, 438, 438, 444], "ζ = 1/4*": [20, 22, 43, 44, 46, 47, 48, 48, 50, 57, 60, 65, 71, 71, 72, 72, "…", 411, 422, 441, 441, 444], "ζ = 1/2": [39, 39, 40, 40, 45, 45, 48, 48, 54, 54, 65, 65, 69, 69, 72, 72, 76, 76, 80, 80, 90, 90, 91, 91, 95, 95, 99, 99, 101, 101, "…", 372, 372, 384, 384, 402, 402, 438, 438, 444, 444]}, "(0, 0, ζ)": {"ζ = 0": [0, 0, 0, 43, 44, 47, 49, 51, 51, 56, 59, 61, 62, 63, 68, 75, 79, "…", 417, 419, 428, 438, 461], "ζ = 1/4*": [17, 25, 44, 44, 45, 48, 49, 50, 54, 58, 58, 59, 67, 70, 74, "…", 416, 420, 427, 441, 457], "ζ = 1/2": [32, 32, 41, 41, 47, 47, 58, 58, 60, 60, 65, 65, 71, 71, 71, 71, 77, 77, 78, 78, 81, 81, 88, 88, 90, 90, 96, 96, 111, 111, 113, 113, "…", 375, 375, 381, 381, 419, 419, 419, 419, 448, 448]}}, "density_of_states": {"bin_width_cm-1": 25, "percent_of_modes": [0, 6, 11, 10, 9, 7, 7, 5, 5, 3, 6, 4, 3, 6, 7, 2, 3, 3, 0]}, "mean_frequency_cm-1": 198, "mean_frequency_by_element_cm-1": {"Ag": 82, "Y": 193, "F": 246}, "debye_temperature_of_the_mean_frequency_K": 381, "widest_gap_cm-1": 0, "zero_point_energy_meV_per_atom": 36.9, "vibrational_free_energy_meV_per_atom": {"50 K": 36, "100 K": 32, "200 K": 13, "298 K": -16, "600 K": -147, "1000 K": -379}, "vibrational_entropy_J_per_K_mol_atoms": {"50 K": 4.5, "100 K": 11.9, "200 K": 24.1, "298 K": 32.7, "600 K": 49.2, "1000 K": 61.8}, "isochoric_heat_capacity_J_per_K_mol_atoms": {"50 K": 7.5, "100 K": 14.1, "200 K": 20.4, "298 K": 22.6, "600 K": 24.3, "1000 K": 24.7}, "isochoric_specific_heat_at_298_K_J_per_g_K": 0.453, "mean_on_site_force_constant_N_per_m": {"Ag": 53, "Y": 270, "F": 81}, "rms_displacement_along_one_axis_at_298_K_Å": {"Ag": 0.133, "Y": 0.105, "F": 0.14}, "rms_displacement_along_one_axis_at_0_K_Å": {"Ag": 0.048, "Y": 0.04, "F": 0.07}, "rms_displacement_by_axis_at_298_K_Å": {"Ag": {"a": 0.129, "b": 0.132, "c": 0.138}, "Y": {"a": 0.121, "b": 0.083, "c": 0.107}, "F": {"a": 0.145, "b": 0.138, "c": 0.136}}}, "structure": {"cell": {"a": 10.025, "b": 7.125, "c": 6.195}, "sites": [["Ag", "8d", 0.1693, 0.0053, 0.0419], ["Y", "4c", 0.0064, 0.25, 0.5733], ["F", "4c", 0.0093, 0.25, 0.9289], ["F", "4c", 0.1779, 0.25, 0.3572], ["F", "4c", 0.2923, 0.25, 0.8221], ["F", "8d", 0.082, 0.5377, 0.6546]], "relaxed_in": "r²SCAN", "starting_structure": "a calculated one from the Alexandria database"}, "ground_state": {"method": "r²SCAN", "program": "dft", "energy_above_hull_meV_per_atom": 37, "magnetic_order": "none"}, "notes_on_the_results": {"notes": ["The zone's boundary is listed only where a wave doubles the cell. The softest mode there has 55% of its kinetic energy on Ag, 23% on Y and 22% on F, and moves the atoms mostly along c.", "The spectrum has no gap wider than 6 cm⁻¹."]}, "run_times": {"this_property": ["r²SCAN single point, 121 runs: from 18 s (32 atoms, 64 k-points) to 3.4 min (64 atoms, 32 k-points) on 16 vCPUs, summing to 2.0 h.", "r²SCAN DFPT permittivity and Born charges with their ground state (32 atoms, 36 k-points, further k-points of its own for the field's response): 90 s on 16 vCPUs (AMD EPYC).", "phonopy, phonon spectrum and thermal properties from given force constants (32 atoms): 7 s on 4 vCPUs (AMD EPYC).", "phonopy, phonon density of states from given force constants (32 atoms): 3 s on 4 vCPUs (AMD EPYC).", "phonopy, phonon dispersion from given force constants (32 atoms): 2 s on 4 vCPUs (AMD EPYC).", "Together these used 33 vCPU-hours."]}}